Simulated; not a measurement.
{"series": "surface segregation, as the strain changes (dopant: S; crystal: Ge; face: (001)-2×1; cover: none; in a cell of four dimers)", "what_changes": "the strain", "about": "These values are gathered from the members' own records, and the series may have further members that aren't given here. A pair of members is compared in the methods that have both. The methods disagree on it if two put it in opposite orders, each by more than any stated margin, and it's otherwise too close to tell if one is within that margin. Signs are counted likewise. A percentage is null where the mean size is within the margin. Agreement between methods doesn't show that they're right.", "quantities": [{"quantity": "the segregation energy from a deep layer to the lowest site in the outermost layer of the atoms that it replaces, with any cover left in place, in eV", "methods_and_checks": ["Plane-wave PAW DFT on slabs in the DFT code, with no zero-point terms. The structures were relaxed with r²SCAN+rVV10, and any other method is a single point on those. This sort of step missed our check against measurements. Against 6 measured segregation enthalpies on Si(001) and Ge(001), r²SCAN+rVV10 was off by 0.29 eV on average (53% of their mean size), and too low in 4. On the same structures the error was 0.30 eV (53%) in HSE06-D3(BJ), 0.26 eV (47%) in rev-vdW-DF2, 0.28 eV (51%) in RPBE. Of 9 differences over 0.3 eV between those cases, r²SCAN+rVV10 had the right sign in 8, and was off by 0.39 eV (72%) on average. The references are all one laboratory's, from growth that may not have reached equilibrium, and no compound was checked. RPBE has no dispersion term, so can put a state that dispersion binds, as it does a large adsorbed molecule, far too high. The methods' agreement is therefore also counted without it. "], "members": [{"member": "strained by −3.0% in its plane", "note": "Its own record lists a doubt. The program warned of one of its states in HSE06-D3(BJ).", "r²SCAN+rVV10": -3.19, "HSE06-D3(BJ)": -3.47, "rev-vdW-DF2": -2.61, "RPBE": -2.66}, {"member": "none", "note": "Its own record lists a doubt. On a finer k-mesh, r²SCAN+rVV10 gives -3.03 eV. The program warned of one of its states in HSE06-D3(BJ).", "r²SCAN+rVV10": -2.95, "HSE06-D3(BJ)": -3.21, "rev-vdW-DF2": -2.45, "RPBE": -2.55}], "agreement": {"margin": 0.03, "all methods but RPBE": {"on_each_member's_sign": {"agree": 2, "disagree": 0}, "on_each_pair's_order": {"agree": 1, "disagree": 0}}, "all methods": {"on_each_member's_sign": {"agree": 2, "disagree": 0}, "on_each_pair's_order": {"agree": 1, "disagree": 0}}, "HSE06-D3(BJ) against r²SCAN+rVV10": {"on_each_member's_sign": {"agree": 2, "disagree": 0}, "on_each_pair's_order": {"agree": 1, "disagree": 0}, "mean_difference": -0.27, "mean_absolute_difference_as_percent_of_the_mean_size": 8.8, "mean_absolute_difference_in_changes_between_members_as_percent_of_their_mean_size": 8.3}, "rev-vdW-DF2 against r²SCAN+rVV10": {"on_each_member's_sign": {"agree": 2, "disagree": 0}, "on_each_pair's_order": {"agree": 1, "disagree": 0}, "mean_difference": 0.54, "mean_absolute_difference_as_percent_of_the_mean_size": 17.6, "mean_absolute_difference_in_changes_between_members_as_percent_of_their_mean_size": 33.3}, "RPBE against r²SCAN+rVV10": {"on_each_member's_sign": {"agree": 2, "disagree": 0}, "on_each_pair's_order": {"agree": 1, "disagree": 0}, "mean_difference": 0.465, "mean_absolute_difference_as_percent_of_the_mean_size": 15.1, "mean_absolute_difference_in_changes_between_members_as_percent_of_their_mean_size": 54.2}}}, {"quantity": "the segregation energy from a deep layer to the lowest site in the second outermost layer of the atoms that it replaces, with any cover left in place, in eV", "methods_and_checks": ["Plane-wave PAW DFT on slabs in the DFT code, with no zero-point terms. The structures were relaxed with r²SCAN+rVV10, and any other method is a single point on those. This sort of step missed our check against measurements. Against 6 measured segregation enthalpies on Si(001) and Ge(001), r²SCAN+rVV10 was off by 0.29 eV on average (53% of their mean size), and too low in 4. On the same structures the error was 0.30 eV (53%) in HSE06-D3(BJ), 0.26 eV (47%) in rev-vdW-DF2, 0.28 eV (51%) in RPBE. Of 9 differences over 0.3 eV between those cases, r²SCAN+rVV10 had the right sign in 8, and was off by 0.39 eV (72%) on average. The references are all one laboratory's, from growth that may not have reached equilibrium, and no compound was checked. RPBE has no dispersion term, so can put a state that dispersion binds, as it does a large adsorbed molecule, far too high. The methods' agreement is therefore also counted without it. "], "members": [{"member": "strained by −3.0% in its plane", "note": "Its own record lists a doubt. The program warned of one of its states in HSE06-D3(BJ).", "r²SCAN+rVV10": -1.79, "HSE06-D3(BJ)": -2.03, "rev-vdW-DF2": -1.58, "RPBE": -1.57}, {"member": "none", "note": "Its own record lists a doubt. On a finer k-mesh, r²SCAN+rVV10 gives -1.54 eV. The program warned of one of its states in HSE06-D3(BJ).", "r²SCAN+rVV10": -1.47, "HSE06-D3(BJ)": -1.67, "rev-vdW-DF2": -1.08, "RPBE": -1.14}], "agreement": {"margin": 0.03, "all methods but RPBE": {"on_each_member's_sign": {"agree": 2, "disagree": 0}, "on_each_pair's_order": {"agree": 1, "disagree": 0}}, "all methods": {"on_each_member's_sign": {"agree": 2, "disagree": 0}, "on_each_pair's_order": {"agree": 1, "disagree": 0}}, "HSE06-D3(BJ) against r²SCAN+rVV10": {"on_each_member's_sign": {"agree": 2, "disagree": 0}, "on_each_pair's_order": {"agree": 1, "disagree": 0}, "mean_difference": -0.22, "mean_absolute_difference_as_percent_of_the_mean_size": 13.5, "mean_absolute_difference_in_changes_between_members_as_percent_of_their_mean_size": 12.5}, "rev-vdW-DF2 against r²SCAN+rVV10": {"on_each_member's_sign": {"agree": 2, "disagree": 0}, "on_each_pair's_order": {"agree": 1, "disagree": 0}, "mean_difference": 0.3, "mean_absolute_difference_as_percent_of_the_mean_size": 18.4, "mean_absolute_difference_in_changes_between_members_as_percent_of_their_mean_size": 56.2}, "RPBE against r²SCAN+rVV10": {"on_each_member's_sign": {"agree": 2, "disagree": 0}, "on_each_pair's_order": {"agree": 1, "disagree": 0}, "mean_difference": 0.275, "mean_absolute_difference_as_percent_of_the_mean_size": 16.9, "mean_absolute_difference_in_changes_between_members_as_percent_of_their_mean_size": 34.4}}}]}